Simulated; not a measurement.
{"kind": "a ferroelectric domain wall's energy and its barrier to moving", "material": "Hf₀.₇₅Zr₀.₂₅O₂ (ordered, with one Zr in each 12-atom cell)", "phase": "the polar orthorhombic phase (Pca2₁), with its long axis a, its polar and spacer layers of oxygen stacked along b, and its polar axis c. Its non-polar parent is taken as the cubic fluorite", "condition": "on its own relaxed lattice", "wall": "180° wall on (010), with the tetragonal pattern reversed and the polar layers in register, which is locally Pbca", "domains": "B is A under the operation (a,b,−c) about a cation's site of the cubic fluorite. The tetragonal pattern is the oxygen columns' alternating shift along a.", "route": "As the wall moves, the threefold oxygens pass through the cations' plane, into the next tetrahedron along c. A layer that is half switched shears towards the monoclinic phase, and isn't counted as a form of this wall.", "method": "Plane-wave PAW DFT at 0 K, with no applied field and no zero-point energy, in our DFT code, whose builds are named with the runs below. The main method is r²SCAN+rVV10, on whose forces the structures were relaxed. The periodic cell has 132 sites and two walls, and is 55 Å long. Its first two vectors are the single domain's, and its third was free. The two domains were joined at a plane and relaxed, from 1 start. The learned potential PET-MAD then relaxed 15 shaken or shifted copies of one wall, and found no other low form that passed our tests, which bar a sheared one. The step is a climbing elastic band of 9 images, on which one wall moves by 5.03 Å to its next like place, everywhere at once. PET-MAD relaxed 4 starting paths, and DFT 2 of them, with steps that the potential proposed. The barrier counts from the wall's own form, and a band can pass a monoclinic layer that lies lower than its images show. For those starts and steps, a rough term for long-range electric fields was added to the potential. All that was done again in r²SCAN and PBEsol, each from its own relaxed crystal. The values in LDA and HSE06 are single points on the main method's structures, stretched to each one's own lattice, which tend to agree better than separate relaxations would. Our DFT code's energies are on a 4×4×1 k-mesh through Γ, where the relaxations had it shifted, at a cutoff of 540 eV (510 in HSE06). Its search for lower electronic states was on for each of those points, which were closed shells, without spin. A real wall moves far more easily, by small nuclei and with the help of heat.", "numerical_checks": "In a few early wurtzites and PbTiO₃, VASP's wall energies and barriers on the same structures lay within 3% of these. In 19 walls a search three times as wide changed no energy by over 0.1%, and lowered no barrier by over 3.4 mJ/m² (7%). In short cells of 17 wurtzites and PbTiO₃ the RPA's wall energies lay 3 to 14% over r²SCAN's, and its barriers within 9%. In AgI, CuI and CuBr its energies were 25 to 290% higher, and its barriers up to 41%. In nine fluorites its energies lay within 3%, but for the Pbca wall's, which were about 10 mJ/m² (35 to 71%) lower, and its barriers were up to 54% higher. In longer cells GaN's values moved by under 1%, and the energy and barrier of PbTiO₃'s 90° wall by 1.5 and 11%.", "series": ["Domain walls in Hf₀.₇₅Zr₀.₂₅O₂ (ordered, with one Zr in each 12-atom cell), on its own relaxed lattice, changing the wall", "The 180° wall on (010), with the tetragonal pattern reversed and the polar layers in register, which is locally Pbca, moving so that the threefold oxygens pass through the cations' plane, into the next tetrahedron along c, in crystals of the fluorite family on their own lattices, changing the crystal"], "lab_check": "No measured wall energy, barrier or binding energy was found for HfO₂ or ZrO₂, so these values are unchecked. Of the first twelve 180° walls calculated in Hf₀.₅Zr₀.₅O₂, the main method's lowest is the one that is locally Pbca, which is the one that has been imaged (PMC8814215). That is a weak test, since earlier calculations agree. A preprint's line scans find more La at two of HfO₂'s walls than in the domains (arXiv:2603.15041), and our mark, set beforehand, was that La paired with a vacancy binds by over 0.05 eV at more than half of the walls. It does so at four of the six that were calculated, one of them by only 0.07 eV, and the other two give no binding, since the vacancy hops. That too is weak, as it tests only a sign, and our rule for telling a hop was settled after those runs.", "wall_energy_mJ_per_m2": {"r²SCAN+rVV10": -34.4, "r²SCAN": -23.2, "PBEsol": -27.6, "LDA": -35.2, "HSE06": -16.5}, "barrier_to_one_step_mJ_per_m2": {"r²SCAN+rVV10": 238.8, "r²SCAN": 244.0, "PBEsol": 232.1, "LDA": 249.0, "HSE06": 269.3}, "agreement": "The methods agree on the sign of the wall's energy, and span 53% of the largest value. The methods agree on the sign of the barrier, and span 14% of the largest value.", "frame": "The wall lies in the xy plane, with the domain A above it and B below, and a step moves it upwards, so that B grows. From the non-polar parent, A's cations are shifted against its anions towards +x, and B's towards −x, and at a 90° wall both towards +z as well. A row is a line of atoms along x.", "in_r²SCAN+rVV10": {"single_domain": {"lattice_Å": {"a": 5.241, "b": 5.028, "c": 5.053}, "change_of_polarisation_as_the_wall_passes_by_Berry_phases_µC_per_cm2": 135.1}, "expansion_across_the_wall_pm": -3, "offset_of_A's_cation_lattice_from_B's_along_x_and_y_pm": [-9, 0], "rows_across_the_wall": {"columns": "element, height above the wall (Å), shift along x (Å) from the middle of its four cations in the cubic parent", "rows": ["O -7.5 0.585", "O -7.5 0.568", "O -5.0 0.003", "O -5.0 -0.002", "O -2.5 0.611", "O -2.5 0.604", "O 0.0 0.018", "O 0.0 -0.011", "O 2.5 -0.622", "O 2.5 -0.593", "O 5.0 -0.002", "O 5.0 0.002", "O 7.5 -0.587", "O 7.5 -0.566"]}, "bonds_and_charges": {"about": "An ion's neighbours are the counter-ions within 1.27 times the mean of its three shortest bonds.", "in_a_domain": {"O": {"least_and_most_Bader_charge": [-1.37, -1.35]}, "Zr": {"ions_by_number_of_neighbours": {"7": 1}, "shortest_mean_longest_bond_Å": [2.034, 2.159, 2.252], "least_and_most_Bader_charge": [2.69, 2.69]}, "Hf": {"ions_by_number_of_neighbours": {"7": 3}, "shortest_mean_longest_bond_Å": [2.027, 2.144, 2.234], "least_and_most_Bader_charge": [2.73, 2.73]}}, "within_2.9_Å_of_the_wall": {"O": {"least_and_most_Bader_charge": [-1.37, -1.35]}, "Zr": {"ions_by_number_of_neighbours": {"7": 1}, "shortest_mean_longest_bond_Å": [2.034, 2.157, 2.231], "least_and_most_Bader_charge": [2.69, 2.69]}, "Hf": {"ions_by_number_of_neighbours": {"7": 3}, "shortest_mean_longest_bond_Å": [2.028, 2.142, 2.215], "least_and_most_Bader_charge": [2.73, 2.73]}}, "the_same_at_the_top_of_the_step": {"Hf": {"ions_by_number_of_neighbours": {"6": 2, "7": 3}, "shortest_mean_longest_bond_Å": [2.004, 2.131, 2.213], "least_and_most_Bader_charge": [2.72, 2.73]}, "O": {"least_and_most_Bader_charge": [-1.37, -1.34]}, "Zr": {"ions_by_number_of_neighbours": {"7": 1}, "shortest_mean_longest_bond_Å": [2.018, 2.154, 2.207], "least_and_most_Bader_charge": [2.68, 2.68]}}}, "step": {"wall's_area_in_the_cell_Å2": 26.5, "images'_energies_meV": [0, 17, 166, 346, 208, 204, 395, 273, 72, 9, 0], "share_of_the_step's_dipole_by_formal_charges": [0.0, 0.02, 0.11, 0.27, 0.42, 0.56, 0.72, 0.84, 0.95, 0.99, 1.0], "furthest_move": "O, by 1.24 Å", "order": "The cell's 2 moving rows go partly out of step.", "field_that_would_tilt_every_image_below_the_start_to_first_order_MV_per_cm": 13.0}}, "in_r²SCAN": {"lattice_Å": {"a": 5.256, "b": 5.04, "c": 5.068}, "change_of_polarisation_as_the_wall_passes_by_Berry_phases_µC_per_cm2": 137.8}, "in_PBEsol": {"lattice_Å": {"a": 5.235, "b": 5.026, "c": 5.049}, "change_of_polarisation_as_the_wall_passes_by_Berry_phases_µC_per_cm2": 134.7}, "band_edges": {"about": "On the k-mesh, with the potentials lined up in the middles of the domains.", "r²SCAN+rVV10": {"gap_of_a_single_domain_eV": 4.696, "gap_of_the_cell_with_walls_eV": 4.652, "shifts_of_its_valence_and_conduction_edges_eV": [-0.01, -0.05]}, "HSE06": {"gap_of_a_single_domain_eV": 5.817, "gap_of_the_cell_with_walls_eV": 5.773, "shifts_of_its_valence_and_conduction_edges_eV": [-0.01, -0.05]}}, "structure_in_r²SCAN+rVV10": {"about": "The atoms within 5.5 Å of the plane where the domains were joined, in Å.", "cell": [[5.053, 0.0, 0.0], [0.0, 5.241, 0.0], [-0.012, -0.006, 55.25]], "atoms": ["O 1.335 1.391 -4.799", "O 3.855 1.238 -4.801", "O 1.330 4.006 -5.211", "O 3.848 3.845 -5.215", "Hf 0.072 2.793 -3.850", "Hf 2.595 -0.175 -3.849", "O -0.601 1.967 -2.116", "O 1.943 0.677 -2.117", "O -0.596 4.576 -2.899", "O 1.925 3.303 -2.873", "Zr 0.049 0.176 -1.162", "Hf 2.578 2.442 -1.153", "O 1.313 1.373 0.232", "O 3.833 1.255 0.234", "O 1.285 3.865 -0.215", "O 3.803 3.983 -0.219", "Hf 0.006 2.799 1.153", "Hf 2.533 -0.181 1.155", "O 0.645 1.966 2.889", "O 3.153 0.680 2.889", "O 0.660 4.579 2.106", "O 3.194 3.302 2.132", "Zr -0.017 0.171 3.842", "Hf 2.506 2.449 3.850", "O 1.244 1.238 5.229", "O 3.764 1.395 5.230", "O 1.249 3.849 4.814", "O 3.767 4.005 4.818"]}, "run_times": ["r²SCAN+rVV10 relaxation of the unit cell in our DFT code, with starts or steps proposed by the learned potential PET-MAD, and its Berry phases (12 atoms): 70 s on 8 vCPUs (AMD EPYC).", "r²SCAN+rVV10 relaxations and elastic bands of a clean wall in our DFT code, with starts or steps proposed by the learned potential PET-MAD and a rough term for long-range fields (132 atoms): 8,766 s on 16 vCPUs (Intel Xeon).", "r²SCAN+rVV10 single points in our DFT code, with a search for lower electronic states (132 atoms): 1,669 s on 16 vCPUs (Intel Xeon).", "LDA relaxation of the unit cell in our DFT code, with starts or steps proposed by the learned potential PET-MAD, and its Berry phases (12 atoms): 78 s on 8 vCPUs (AMD EPYC).", "LDA single points in our DFT code, with a search for lower electronic states (132 atoms): 816 s on 16 vCPUs (Intel Xeon).", "HSE06 relaxation of the unit cell in our DFT code, with starts or steps proposed by the learned potential PET-MAD (12 atoms): 181 s on 8 vCPUs (Intel Xeon).", "HSE06 single points in our DFT code, with a search for lower electronic states (132 atoms): 5,166 s on 32 vCPUs (Intel Xeon).", "r²SCAN relaxation of the unit cell in our DFT code, with starts or steps proposed by the learned potential PET-MAD, and its Berry phases (12 atoms): 200 s on 8 vCPUs (AMD EPYC).", "r²SCAN relaxations and elastic bands of a clean wall in our DFT code, with starts or steps proposed by the learned potential PET-MAD and a rough term for long-range fields (132 atoms): 7,407 s on 16 vCPUs (AMD EPYC).", "r²SCAN single points in our DFT code, with a search for lower electronic states (132 atoms): 1,509 s on 16 vCPUs (Intel Xeon).", "PBEsol relaxation of the unit cell in our DFT code, with starts or steps proposed by the learned potential PET-MAD, and its Berry phases (12 atoms): 93 s on 8 vCPUs (AMD EPYC).", "PBEsol relaxations and elastic bands of a clean wall in our DFT code, with starts or steps proposed by the learned potential PET-MAD and a rough term for long-range fields (132 atoms): 8,761 s on 16 vCPUs (Intel Xeon).", "PBEsol single points in our DFT code, with a search for lower electronic states (132 atoms): 264 s on 16 vCPUs (Intel Xeon)."]}